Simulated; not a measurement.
{"conductor": "TaN (WC type)", "space_group": "P-6m2 (187)", "shape": "a free-standing (0001) film with both faces ending in Ta", "atoms_in_the_bare_cut's_repeat": "Ta3N2", "cover_on_the_upper_face": "O", "nominal_thickness_nm_at_r²SCAN's_lattice": 0.72, "series": ["The (0001) films of TaN (WC type) with both faces ending in Ta, with O on the upper face", "Covers on the 0.72 nm (0001) film of TaN (WC type) with both faces ending in Ta"], "about": "The ballistic conductance counts the channels that are open along the current, with the atoms at rest. It's the most that this perfect periodic structure could pass, with ideal contacts, and isn't a resistivity: a real line conducts far less once it's longer than a mean free path, and roughness can scatter its surface's states most.", "method": "Plane-wave PAW DFT in VASP, in r²SCAN, PBEsol, RPBE and PBEsol+SOC, at 450 eV, with the datasets N, O and Ta_pv, about 13 Å of vacuum and no dipole correction. The structure is r²SCAN's, and in PBEsol and RPBE it's scaled evenly to that method's own bulk volume, without being relaxed again. PBEsol+SOC adds spin–orbit coupling to PBEsol's converged potential, without further self-consistency. The self-consistent run, which gives the work function, has a Gaussian smearing of 0.06 eV, and k-points that span 60 Å or more. In its fixed potential we took the bands and their slopes at 240 k-points in r²SCAN. Our own script then continued each level linearly across its cell of that mesh, found the chemical potential at 300 K, and averaged the number of open channels over the electrons' energies. The bulk's values are calculated likewise, along the same direction. The nominal thickness is that of a layer that holds the conductor's atoms at the bulk's mean volume for an atom. The adsorption energy is over the bare film and half of a molecule of O2, at 0 K and with no zero-point energy, so a negative one binds. 1 fΩ m² is 10⁻¹⁵ Ω m², and one quantum is 77.5 µS.", "structure_found_by": "It's a flat cut through the crystal. It keeps r²SCAN's bulk lattice along its plane, in the shortest repeat. PBEsol relaxed all its atoms, both as cut and from a shaken start with no symmetry. The shaken one ended no lower, to within 4 meV, so r²SCAN then relaxed the other. Longer repeats and other packings weren't searched, so it needn't be the lowest form, and a real film might reconstruct or break up. One O atom in each 2 of those repeats was then set on the upper face at 6 places in turn, and the whole film was shaken and relaxed in PBEsol. Those ended up to 0.60 eV apart, and r²SCAN relaxed the lowest, in any symmetry that it nearly had and that cost it no energy. Other coverages, other orders and starts beneath the face weren't tried. The cover has one atom in every 2 repeats of the bare film, or 6.7 per nm². It's perfectly ordered, so it changes the bands but scatters nothing. Its atoms lie 2.9 Å apart, in rows that are 5.1 Å apart and run at 60° to [11-20] and 30° to [1-100]. r²SCAN's relaxation has 0.1 eV of smearing, and k-points that span 40 Å or more. With those it also tried a start with parallel moments and one with mixed signs. Moments lowered it, but were all under 0.1 μB once it had relaxed again, so the final runs start with no spin. r²SCAN was also searched again with its final run's settings, from parallel and mixed moments, and the lowest settled state is taken if it's over 3 meV lower, in that method alone and with no further relaxation. Another magnetic order may be lower still. The bare film, with which it's compared, is magnetic.", "tests": "Our sums gave free electrons' exact conductance within 1% in one, two and three dimensions, but they can miscount at a node or a small gap, usually upwards, unless the mesh there is very fine. Several metals' bulk conductances are within about 1% of those that a second code, our DFT code, gave by another method, and CoSi's and CuAl2's within 3%. A finer mesh moved most tested bulks' by at most about 1%. In seven films, of Cu, Ru, Mo, NiAl, MoP, CoSi and NbAs, a cutoff of 600 eV, 5 Å more vacuum, denser k-points or a finer mesh for the bands moved r²SCAN's conductance by at most 1.1%, its excess energy by 0.4% and its work function by 0.03 eV (0.7%). ", "lab_check": "The conductance hasn't been checked against measurements. The work functions missed our check, on 24 clean faces of ten elements, in films of 1.5 nm or more, against Derry, Kern and Worth's recommended values (as arXiv:1902.07811 quotes them). On average r²SCAN's were 0.28 eV (5.9%) off, PBEsol's 0.20 eV (4.2%) and RPBE's 0.41 eV (8.7%), mostly too low, where our mark was 5%. Their changes between faces were 38 to 43% off, against a mark of 35%, though about 89% had the right sign.", "doubts": ["Some of these results are doubtful; see the notes after them."], "results": {"r²SCAN": {"ballistic_conductance_along": {"[11-20]": {"in_quanta_of_2e2_over_h_per_nm_of_width": 6.94, "per_area_of_the_cross_section_per_fOhm_m2": 0.745, "the_bulk's_per_fOhm_m2": 0.0358, "over_the_bulk's": 20.8, "over_the_bare_film's": 1.14, "quanta_with_the_chemical_potential_shifted_by_eV": {"-0.2": 7.65, "-0.1": 7.59, "+0.1": 5.85, "+0.2": 5.08}, "percent_in_the_up_spin": 38, "conductivity_over_the_bulk's_if_all_states_had_one_lifetime": 19.6}, "[1-100]": {"in_quanta_of_2e2_over_h_per_nm_of_width": 6.55, "per_area_of_the_cross_section_per_fOhm_m2": 0.704, "the_bulk's_per_fOhm_m2": 0.0358, "over_the_bulk's": 19.7, "over_the_bare_film's": 1.1, "quanta_with_the_chemical_potential_shifted_by_eV": {"-0.2": 7.16, "-0.1": 7.12, "+0.1": 5.57, "+0.2": 4.86}, "percent_in_the_up_spin": 38, "conductivity_over_the_bulk's_if_all_states_had_one_lifetime": 18.1}}, "density_of_states_at_the_chemical_potential_per_eV_and_atom_of_the_conductor": 0.496, "the_bulk's_density_of_states": 0.0277, "mean_of_the_two_faces'_work_functions_eV": 5.19, "adsorption_energy_eV_per_atom": -5.69, "moments_in_the_atoms'_spheres_muB": {"least": 0.0, "most": 0.18, "sum": 0.37}, "another_state_of_the_spins": {"from": "the relaxation's own state, so the values above are from larger starting moments", "the_cell's_energy_over_the_state_above_eV": 0.004, "moments_muB": "none", "conductance_per_area_per_fOhm_m2": {"[11-20]": 0.826, "[1-100]": 0.793}}}, "PBEsol": {"lengths_scaled_by": 0.9952, "ballistic_conductance_along": {"[11-20]": {"in_quanta_of_2e2_over_h_per_nm_of_width": 7.69, "per_area_of_the_cross_section_per_fOhm_m2": 0.83, "the_bulk's_per_fOhm_m2": 0.0464, "over_the_bulk's": 17.9, "over_the_bare_film's": 0.934, "quanta_with_the_chemical_potential_shifted_by_eV": {"-0.2": 8.15, "-0.1": 8.32, "+0.1": 6.62, "+0.2": 5.56}, "conductivity_over_the_bulk's_if_all_states_had_one_lifetime": 17.0}, "[1-100]": {"in_quanta_of_2e2_over_h_per_nm_of_width": 7.35, "per_area_of_the_cross_section_per_fOhm_m2": 0.793, "the_bulk's_per_fOhm_m2": 0.0464, "over_the_bulk's": 17.1, "over_the_bare_film's": 0.899, "quanta_with_the_chemical_potential_shifted_by_eV": {"-0.2": 7.58, "-0.1": 7.75, "+0.1": 6.4, "+0.2": 5.38}, "conductivity_over_the_bulk's_if_all_states_had_one_lifetime": 15.9}}, "density_of_states_at_the_chemical_potential_per_eV_and_atom_of_the_conductor": 0.509, "the_bulk's_density_of_states": 0.0345, "mean_of_the_two_faces'_work_functions_eV": 5.22, "adsorption_energy_eV_per_atom": -5.54}, "RPBE": {"lengths_scaled_by": 1.0087, "ballistic_conductance_along": {"[11-20]": {"in_quanta_of_2e2_over_h_per_nm_of_width": 7.63, "per_area_of_the_cross_section_per_fOhm_m2": 0.812, "the_bulk's_per_fOhm_m2": 0.0413, "over_the_bulk's": 19.6, "over_the_bare_film's": 0.931, "quanta_with_the_chemical_potential_shifted_by_eV": {"-0.2": 8.28, "-0.1": 8.35, "+0.1": 6.46, "+0.2": 5.31}, "conductivity_over_the_bulk's_if_all_states_had_one_lifetime": 17.9}, "[1-100]": {"in_quanta_of_2e2_over_h_per_nm_of_width": 7.31, "per_area_of_the_cross_section_per_fOhm_m2": 0.778, "the_bulk's_per_fOhm_m2": 0.0413, "over_the_bulk's": 18.8, "over_the_bare_film's": 0.896, "quanta_with_the_chemical_potential_shifted_by_eV": {"-0.2": 7.75, "-0.1": 7.81, "+0.1": 6.25, "+0.2": 5.13}, "conductivity_over_the_bulk's_if_all_states_had_one_lifetime": 16.8}}, "density_of_states_at_the_chemical_potential_per_eV_and_atom_of_the_conductor": 0.574, "the_bulk's_density_of_states": 0.034, "mean_of_the_two_faces'_work_functions_eV": 5.0, "adsorption_energy_eV_per_atom": -5.04}, "PBEsol+SOC": {"lengths_scaled_by": 0.9952, "ballistic_conductance_along": {"[11-20]": {"in_quanta_of_2e2_over_h_per_nm_of_width": 7.45, "per_area_of_the_cross_section_per_fOhm_m2": 0.804, "the_bulk's_per_fOhm_m2": 0.019, "over_the_bulk's": 42.3, "over_the_bare_film's": 0.913, "quanta_with_the_chemical_potential_shifted_by_eV": {"-0.2": 8.05, "-0.1": 7.79, "+0.1": 6.46, "+0.2": 5.28}, "conductivity_over_the_bulk's_if_all_states_had_one_lifetime": 41.5}, "[1-100]": {"in_quanta_of_2e2_over_h_per_nm_of_width": 7.05, "per_area_of_the_cross_section_per_fOhm_m2": 0.761, "the_bulk's_per_fOhm_m2": 0.019, "over_the_bulk's": 40.2, "over_the_bare_film's": 0.875, "quanta_with_the_chemical_potential_shifted_by_eV": {"-0.2": 7.44, "-0.1": 7.3, "+0.1": 6.21, "+0.2": 5.11}, "conductivity_over_the_bulk's_if_all_states_had_one_lifetime": 39.2}}, "density_of_states_at_the_chemical_potential_per_eV_and_atom_of_the_conductor": 0.521, "the_bulk's_density_of_states": 0.0251}}, "agreement_on_the_conductance_per_area": {"[11-20]": {"range_across_methods_as_percent_of_their_mean": 11, "it_is": "above the bulk's in every method"}, "[1-100]": {"range_across_methods_as_percent_of_their_mean": 12, "it_is": "above the bulk's in every method"}}, "inside_the_film": {"about": "In r²SCAN. The shares of the conductance along [11-20] weigh each state by its projections on the atoms' spheres, which favour d orbitals.", "layers": 5, "spacings_of_the_top_layers_in_the_bulk_and_here_A": [[1.443, 1.477], [1.443, 1.429], [1.443, 1.42]], "the_cover": {"atoms_per_nm2": 6.7, "height_over_the_conductor's_highest_atom_A": 1.16, "bonds_within_1.25_times_its_shortest_A": {"Ta": [2.0, 2.1, 2.1]}, "percent_of_the_conductance": 3.3}, "percent_of_the_conductance_by_layer_from_the_top": [["Ta2", 39.6], ["N2", 1.3], ["Ta2", 6.5], ["N2", 2.1], ["Ta2", 47.2]]}, "structure_in_r²SCAN": {"repeat_A": [[4.4058, 2.5437, 0.0], [-1.4686, 2.5437, 0.0]], "currents'_directions": {"[11-20]": [1.0, 0.0, 0.0], "[1-100]": [0.0, -1.0, 0.0]}, "atoms_A": [["Ta", 0.031, 0.017, 7.522], ["N", 2.967, 1.713, 8.993], ["Ta", 0.034, 0.019, 10.41], ["N", 2.953, 1.705, 11.844], ["Ta", 0.03, 0.017, 13.291], ["Ta", 1.5, 2.561, 7.522], ["N", 4.438, 4.258, 8.987], ["Ta", 1.497, 2.559, 10.41], ["N", 4.441, 4.259, 11.835], ["Ta", 1.501, 2.562, 13.342], ["O", 3.059, 1.766, 14.498]]}, "notes_on_the_results": {"doubts": ["It has moments in r²SCAN, unlike the bulk in these runs. r²SCAN tends to overestimate a metal's moments, so they may be too large or spurious.", "Only r²SCAN's values are of a state with spin, as the other methods' final runs have none, which is part of their spread.", "In r²SCAN its moments gain under 5 meV, and weren't checked on denser k-points, so the state with no spin may be as low.", "In r²SCAN two starts ended in different states of the spins. ", "Of the bare film. The methods differ by over half on the largest moment, which is part of their spread."]}, "run_times": ["r²SCAN relaxation of a bulk crystal, in VASP, 4 runs (1 to 2 atoms): 11 to 44 s each on 16 vCPUs (AMD EPYC, Intel Xeon).", "r²SCAN bands of a bulk crystal, in VASP (2 atoms): 494 s on 16 vCPUs (AMD EPYC).", "PBEsol relaxation of a bulk crystal, in VASP, 4 runs (1 to 2 atoms): 5 to 15 s each on 16 vCPUs (AMD EPYC, Intel Xeon).", "PBEsol bands of a bulk crystal, in VASP (2 atoms): 133 s on 16 vCPUs (Intel Xeon).", "RPBE relaxation of a bulk crystal, in VASP, 4 runs (1 to 2 atoms): 8 to 30 s each on 16 vCPUs (AMD EPYC).", "RPBE bands of a bulk crystal, in VASP (2 atoms): 160 s on 16 vCPUs (AMD EPYC).", "PBEsol bands with spin–orbit coupling of a bulk crystal, in VASP (2 atoms): 772 s on 16 vCPUs (AMD EPYC).", "PBEsol relaxation of a film, in VASP, 9 runs (5 to 11 atoms): 56 to 1,527 s each on 16 vCPUs (AMD EPYC, Intel Xeon).", "r²SCAN relaxation of a film, in VASP, 4 runs (5 to 11 atoms): 73 to 536 s each on 16 vCPUs (AMD EPYC, Intel Xeon).", "r²SCAN single point of a film, in VASP, 13 runs (5 to 11 atoms): 110 to 2,998 s each on 16 vCPUs (AMD EPYC, Intel Xeon).", "r²SCAN bands of a film, in VASP, 4 runs (5 to 11 atoms): 361 to 4,132 s each on 16 vCPUs (AMD EPYC, Intel Xeon).", "r²SCAN single point of a bulk crystal, in VASP, 2 runs (1 to 2 atoms): 32 to 65 s each on 16 vCPUs (Intel Xeon).", "PBEsol bands of a film, in VASP, 2 runs (5 to 11 atoms): 162 to 1,751 s each on 16 vCPUs (Intel Xeon).", "PBEsol single point of a film, in VASP, 3 runs (5 atoms): 84 to 170 s each on 16 vCPUs (AMD EPYC, Intel Xeon).", "PBEsol single point of a bulk crystal, in VASP, 2 runs (1 to 2 atoms): 11 to 13 s each on 16 vCPUs (AMD EPYC).", "RPBE bands of a film, in VASP, 2 runs (5 to 11 atoms): 304 to 1,884 s each on 16 vCPUs (AMD EPYC, Intel Xeon).", "RPBE single point of a film, in VASP, 3 runs (5 atoms): 78 to 154 s each on 16 vCPUs (AMD EPYC, Intel Xeon).", "RPBE single point of a bulk crystal, in VASP, 2 runs (1 to 2 atoms): 8 to 24 s each on 16 vCPUs (AMD EPYC).", "PBEsol bands with spin–orbit coupling of a film, in VASP, 2 runs (5 to 11 atoms): 280 to 2,736 s each on 16 vCPUs (AMD EPYC, Intel Xeon).", "r²SCAN relaxation of a molecule, in VASP, 2 runs (2 atoms): 24 to 63 s each on 16 vCPUs (AMD EPYC).", "r²SCAN single point of a molecule, in VASP (2 atoms): 34 s on 16 vCPUs (AMD EPYC).", "PBEsol relaxation of a molecule, in VASP, 2 runs (2 atoms): 14 to 30 s each on 16 vCPUs (AMD EPYC).", "PBEsol single point of a molecule, in VASP (2 atoms): 14 s on 16 vCPUs (AMD EPYC).", "RPBE relaxation of a molecule, in VASP, 2 runs (2 atoms): 17 to 28 s each on 16 vCPUs (AMD EPYC).", "RPBE single point of a molecule, in VASP (2 atoms): 13 s on 16 vCPUs (AMD EPYC)."]}